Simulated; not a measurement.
{"formula": "LiAl(NH2)4", "space_group": "P2_1/c", "property": "refractive index and optical absorption", "method": {"name": "r²SCAN+rVV10 by independent particles, moved to HSE06's gap, without excitons, local fields, phonons or spin–orbit coupling", "program": "dft", "known_error": "In our tests on 54 crystals with direct gaps over 1.2 eV, it missed the refractive index measured below the gap by 3% on average, while Abbe numbers were about a quarter too high, and absorption near the edge was often only half the measured."}, "notes": ["Local fields would lower the index and the absorption most for light polarised perpendicular to its layers. In our tests on four layered semiconductors, that index less the one within the layers was 0.2 to 0.6 too high, so a large birefringence may be half the real one, and a small one many times too small or of the wrong sign.", "The remaining notes are on the crystal's structure and ground state.", "The gap in r²SCAN+rVV10 is typically 20 to 30% too narrow, by our tests."], "caution": "The crystal's structure or ground state is in some doubt; see the notes after the results.", "structure": {"cell": {"a": 7.173, "b": 7.07, "c": 11.601, "beta": 126.99}, "sites": [["Li", "4e", 0.1507, 0.0384, 0.3772], ["Al", "4e", 0.3631, 0.7373, 0.3569], ["N", "4e", 0.2063, 0.5404, 0.2252], ["N", "4e", 0.2578, 0.7409, 0.969], ["N", "4e", 0.2618, 0.5381, 0.75], ["N", "4e", 0.3113, 0.2382, 0.017], ["H", "4e", 0.1023, 0.6953, 0.4274], ["H", "4e", 0.1421, 0.5592, 0.6422], ["H", "4e", 0.2088, 0.5474, 0.1385], ["H", "4e", 0.2368, 0.2498, 0.5686], ["H", "4e", 0.2461, 0.115, 0.9605], ["H", "4e", 0.2525, 0.0942, 0.7633], ["H", "4e", 0.3657, 0.7203, 0.5742], ["H", "4e", 0.3913, 0.038, 0.2605]], "relaxed_in": "r²SCAN+rVV10", "starting_structure": "a calculated one from the Open Quantum Materials Database"}, "values": {"refractive_index_at_long_wavelengths": 1.58, "electronic_permittivity": 2.5, "refractive_index_at_589_nm": 1.6, "refractive_index_at_589_nm_by_polarisation": {"nearly perpendicular to the ab plane": 1.59, "at 6° from a": 1.6, "along b": 1.61}, "birefringence_at_long_wavelengths": 0.019, "birefringence_at_589_nm": 0.023, "abbe_number": 48, "onset_of_direct_absorption_at_1_per_μm_eV": 5.06, "onset_above_band_gap_eV": 0.05, "onset_of_direct_absorption_at_10_per_μm_eV": 6.51, "direct_absorption_at_589_nm_per_μm": 0, "efficiency_of_an_ideal_solar_cell_0.5_μm_thick_by_direct_absorption_percent": 0.0}, "ground_state": {"method": "r²SCAN+rVV10", "program": "dft", "energy_above_hull_meV_per_atom": 0, "magnetic_order": "none"}, "notes_on_the_results": {"notes": ["Every transition is moved up by 1.07 eV, which makes the least direct gap 5.01 eV, as in HSE06. That is also its band gap.", "The transition across r²SCAN+rVV10's least direct gap, at Γ, is weak: its Kane energy 2|p|²/m is 0.75 eV, as a mean over polarisations. The first transition at that point whose mean Kane energy is 1 eV or more lies 0.04 eV higher.", "Some polarisation reaches 1 per μm at 5.02 eV, and at 5.49 eV all of them do, a spread of 0.46 eV. The first polarisation lies at 23° from a and the last at 8° from c, 84° apart.", "The onsets share the error of HSE06's gap. In our tests on crystals other than halides to which it gave 4 to 6 eV, HSE06 missed 14 measured band gaps by 0.4 eV on average, nearly always too narrow, and 28 edges of absorption by as much, either way.", "The remaining notes are on the crystal's structure and ground state.", "Learned potentials relaxed some other structures of this formula and put them higher, and DFT didn't calculate them, so one may still be lower."]}, "run_times": {"this_property": ["HSE06 single point with band energies (56 atoms, 12 k-points, bands at 6 k-points): 25 s on 16 vCPUs (Intel Xeon).", "r²SCAN+rVV10 single point with independent-particle optics (56 atoms, 36 k-points, 18-point k-mesh for the optics, 191 bands, k·p interpolation between the k-points): 19 s on 16 vCPUs (AMD EPYC).", "r²SCAN+rVV10 single point with independent-particle optics (56 atoms, 36 k-points, 1 k-point for the optics, 81 empty bands): 17 s on 16 vCPUs (Intel Xeon).", "Together these used 16 vCPU-minutes."]}}